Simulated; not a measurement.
{"material": "amorphous Hf₃₂Zr₂₇Sr₂₃Al₁₈ oxide", "family": "amorphous high-κ oxides", "design": {"base": "Hf", "second": "Al", "second_percent": 18, "third": "Zr", "third_percent": 27, "fourth": "Sr", "fourth_percent": 23, "nitrogen": 0}, "nominal_atomic_percent": {"Al": 6.72, "Hf": 11.94, "O": 62.69, "Sr": 8.58, "Zr": 10.07}, "method": "One cell of this glass, which learned potentials quenched from the melt and DFT then relaxed. One cell's values scatter about the glass's. Springs kept the hot anions from pairing. So fast a quench leaves more disorder than a real glass has, and the composition may really crystallise or unmix. VASP then calculated the cells in r²SCAN+rVV10 at one k-point, without spin. A cell counts as relaxed if no force is over 0.15 eV/Å. A learned potential proposes how the ions follow a strain or a field, and directions in which it slides are pinned. That can leave one cell's modulus a fifth too high. The moduli are Voigt's averages, an upper bound. Neighbours are counted within 1.32 times the cation's usual distance to its three nearest anions, and their means are over the cations. The mean bond length averages each kind of bond's median. The formation energy is from the elements' crystals and molecules, whose runs had their own cutoff and k-meshes, with no correction. The electrons' responses are plain r²SCAN's. The spectrum is of independent electrons on a finer mesh, with the empty bands raised by HSE06's shift. Tauc's line is fitted where α is 30,000 to 200,000 per cm, and no gap is given where it ends well below the cells' lowest transitions. The index is at 633 nm, from ε∞ in a finite field, with that spectrum's dispersion.", "check_against_measurements": {"summary": "Against measurements on dense films and bulk glasses of oxides and oxynitrides, this method's mean error, and its root-mean-square error in a change, were: density 1% low and 5% (45 cases); Young's modulus 18% low and 21% (29 cases); index 1% high and 3% (34 cases); dielectric constant κ 3% low and 37% (76 cases); Tauc gap 13% low and 23% (31 cases, and 1 with no value). Over amorphous materials of all sorts, they were 1% high and 2% for 50 bond lengths, and 1% high and 13% for 53 coordination numbers. No formation energy or thermal conductivity was compared.", "properties": {"density": {"bar": "met", "least_change_taken_as_resolved": "12%"}, "Young's modulus": {"bar": "missed, with an error in a change of 21% (23% among films), against a bar of 11% and 64% for predicting no change", "least_change_taken_as_resolved": "26%"}, "refractive index": {"bar": "missed, with an error in a change of 4.1% among films, against a bar of 3.5% and 19% for predicting no change", "least_change_taken_as_resolved": "7%"}, "dielectric constant κ": {"bar": "missed, with an error in a change of 37% (45% among films), against a bar of 15% and 90% for predicting no change", "least_change_taken_as_resolved": "57%"}, "Tauc gap": {"bar": "missed, with an error in a change of 23%, against a bar of 9% and 39% for predicting no change", "least_change_taken_as_resolved": "26%"}, "mean bond length": {"bar": "missed, with an error in a change of 2.7% among films, against a bar of 2% and 22% for predicting no change", "least_change_taken_as_resolved": "4%"}, "mean coordination number": {"bar": "missed, with an error in a change of 13% (15% among films), against a bar of 10% and 69% for predicting no change", "least_change_taken_as_resolved": "17%"}}}, "atoms_in_the_cell": {"Al": 6, "Hf": 12, "O": 62, "Sr": 9, "Zr": 10}, "density_g_per_cm3": 6.187, "youngs_modulus_gpa": 117.476, "mean_coordination": 6.108, "mean_bond_length_angstrom": 2.218, "formation_energy_ev_per_atom": -3.563, "bulk_modulus_gpa": 104.8, "shear_modulus_gpa": 44.73, "failures": [], "structure_from_the_learned_potential": {"cubic_cell_side_angstrom": 11.046, "positions_angstrom": {"Al": [[7.095, 10.84, 0.582], [8.722, 1.647, 7.898], [3.589, 5.245, 7.979], [4.164, 2.845, 3.186], [3.964, 0.271, 1.126], [7.424, 2.378, 10.564]], "Hf": [[3.622, 9.417, 4.991], [6.393, 4.989, 1.327], [1.408, 10.35, 8.091], [4.944, 0.098, 9.473], [8.976, 2.359, 2.28], [9.407, 5.897, 2.14], [7.069, 8.308, 3.656], [6.741, 4.542, 8.368], [9.379, 9.512, 8.982], [10.553, 1.347, 10.674], [0.857, 2.917, 7.434], [1.676, 9.234, 0.007]], "O": [[2.428, 9.235, 6.737], [0.205, 4.781, 7.269], [10.099, 2.135, 6.839], [9.12, 2.773, 0.083], [2.777, 4.082, 0.361], [8.058, 6.049, 0.6], [0.473, 10.63, 9.984], [7.946, 4.866, 6.745], [3.82, 1.326, 10.693], [10.938, 5.528, 3.553], [4.086, 6.502, 9.194], [2.563, 8.16, 3.848], [7.966, 2.956, 8.775], [2.504, 3.348, 3.169], [7.371, 9.817, 5.021], [1.194, 5.854, 9.733], [4.882, 0.863, 7.677], [0.392, 2.718, 9.423], [5.092, 4.669, 7.295], [5.06, 8.809, 3.507], [5.537, 9.329, 8.725], [2.582, 6.432, 7.104], [9.908, 7.52, 8.894], [10.573, 10.08, 3.506], [7.511, 9.903, 2.196], [8.308, 9.654, 10.8], [4.838, 8.518, 6.419], [10.707, 5.115, 0.906], [1.576, 8.335, 8.986], [1.101, 2.19, 0.721], [5.521, 3.739, 2.566], [2.043, 2.886, 5.864], [7.378, 6.322, 8.797], [2.399, 10.57, 1.253], [7.462, 7.125, 5.283], [10.324, 7.049, 6.332], [10.792, 2.891, 2.942], [10.639, 10.013, 7.409], [4.985, 10.946, 5.396], [9.045, 7.793, 2.869], [4.694, 2.622, 4.878], [8.453, 1.816, 4.066], [9.931, 0.586, 1.412], [6.761, 0.806, 10.022], [3.166, 10.028, 9.37], [6.457, 3.911, 10.538], [7.988, 8.965, 7.67], [5.337, 10.351, 0.514], [7.281, 1.481, 1.282], [2.519, 0.145, 4.983], [4.108, 5.872, 4.176], [6.339, 6.605, 2.751], [9.346, 0.627, 9.182], [2.056, 1.174, 7.868], [4.844, 6.093, 0.77], [7.652, 0.659, 6.962], [2.275, 5.954, 1.96], [2.751, 3.792, 8.514], [4.171, 1.215, 2.53], [3.108, 7.981, 0.538], [8.266, 4.331, 2.696], [0.029, 8.614, 0.913]], "Sr": [[1.308, 0.893, 2.985], [6.114, 4.92, 4.845], [6.457, 7.783, 10.55], [2.079, 5.123, 4.939], [9.716, 4.931, 9.894], [6.342, 0.709, 3.621], [9.474, 0.016, 5.418], [0.226, 7.906, 4.253], [9.659, 3.965, 5.12]], "Zr": [[4.014, 7.072, 2.712], [2.837, 6.089, 10.962], [6.351, 10.186, 6.76], [3.599, 1.454, 6.087], [9.606, 9.608, 1.852], [1.148, 4.135, 1.924], [3.723, 8.304, 8.121], [2.389, 2.65, 10.18], [0.642, 6.74, 8.0], [8.436, 6.986, 7.007]]}}, "structure_relaxed_by_dft": {"cubic_cell_side_angstrom": 11.028, "positions_angstrom": {"Al": [[7.074, 10.827, 0.583], [8.699, 1.647, 7.876], [3.583, 5.232, 7.954], [4.161, 2.838, 3.181], [3.949, 0.265, 1.125], [7.415, 2.377, 10.543]], "Hf": [[3.616, 9.395, 4.985], [6.403, 4.976, 1.333], [1.416, 10.339, 8.075], [4.932, 0.103, 9.457], [8.962, 2.363, 2.275], [9.413, 5.898, 2.137], [7.058, 8.292, 3.649], [6.722, 4.536, 8.366], [9.38, 9.494, 8.971], [10.526, 1.339, 10.651], [0.841, 2.919, 7.416], [1.668, 9.203, 11.025]], "O": [[2.434, 9.216, 6.728], [0.185, 4.783, 7.264], [10.075, 2.128, 6.818], [9.106, 2.776, 0.086], [2.779, 4.059, 0.353], [8.048, 6.056, 0.605], [0.447, 10.593, 9.958], [7.939, 4.857, 6.755], [3.82, 1.327, 10.686], [10.905, 5.531, 3.554], [4.091, 6.477, 9.172], [2.56, 8.123, 3.85], [7.955, 2.952, 8.766], [2.5, 3.334, 3.175], [7.361, 9.8, 5.005], [1.195, 5.848, 9.714], [4.863, 0.904, 7.683], [0.374, 2.715, 9.402], [5.082, 4.645, 7.275], [5.051, 8.805, 3.503], [5.531, 9.321, 8.71], [2.583, 6.428, 7.086], [9.884, 7.502, 8.873], [10.56, 10.073, 3.491], [7.491, 9.886, 2.186], [8.309, 9.656, 10.788], [4.837, 8.478, 6.403], [10.704, 5.105, 0.905], [1.577, 8.333, 8.972], [1.101, 2.172, 0.708], [5.527, 3.713, 2.562], [2.033, 2.889, 5.85], [7.348, 6.326, 8.788], [2.38, 10.549, 1.238], [7.454, 7.113, 5.275], [10.314, 7.056, 6.321], [10.778, 2.883, 2.935], [10.624, 9.997, 7.392], [4.968, 10.922, 5.408], [9.025, 7.791, 2.87], [4.696, 2.616, 4.871], [8.437, 1.821, 4.064], [9.909, 0.59, 1.409], [6.752, 0.806, 10.006], [3.155, 10.018, 9.357], [6.452, 3.915, 10.52], [7.98, 8.959, 7.659], [5.322, 10.324, 0.513], [7.269, 1.486, 1.283], [2.502, 0.141, 4.984], [4.11, 5.837, 4.155], [6.315, 6.599, 2.74], [9.321, 0.626, 9.157], [2.053, 1.194, 7.886], [4.842, 6.069, 0.766], [7.624, 0.665, 6.942], [2.276, 5.927, 1.956], [2.73, 3.796, 8.494], [4.156, 1.201, 2.536], [3.1, 7.956, 0.543], [8.25, 4.337, 2.682], [0.008, 8.576, 0.892]], "Sr": [[1.306, 0.884, 2.986], [6.106, 4.889, 4.848], [6.439, 7.777, 10.541], [2.069, 5.132, 4.912], [9.714, 4.943, 9.877], [6.33, 0.709, 3.628], [9.465, 0.014, 5.406], [0.227, 7.915, 4.249], [9.636, 3.967, 5.115]], "Zr": [[4.025, 7.057, 2.699], [2.846, 6.059, 10.943], [6.348, 10.159, 6.755], [3.593, 1.459, 6.084], [9.581, 9.59, 1.837], [1.162, 4.104, 1.9], [3.725, 8.28, 8.104], [2.379, 2.627, 10.142], [0.645, 6.737, 7.978], [8.421, 6.969, 7.009]]}}, "run_times": ["melt and quench on the learned potential PET-MAD-S 1.6 (with VASP's single points, to correct its pressure), 6 runs (97 to 104 atoms): 5,423 to 7,720 s each on 4 vCPUs (AMD EPYC, Intel Xeon).", "r²SCAN+rVV10 relaxation in VASP, 6 runs (97 to 104 atoms): 352 to 1,618 s each on 16 vCPUs (AMD EPYC).", "r²SCAN response to a field in VASP, 4 runs (97 to 102 atoms): 1,129 to 2,514 s each on 16 vCPUs (AMD EPYC, Intel Xeon).", "r²SCAN+rVV10 force constants in VASP, 4 runs (97 to 102 atoms): 730 to 1,817 s each on 16 vCPUs (AMD EPYC).", "r²SCAN+rVV10 elastic constants in VASP, 6 runs (97 to 104 atoms): 790 to 2,531 s each on 16 vCPUs (AMD EPYC, Intel Xeon).", "HSE06 levels in VASP, 4 runs (97 to 102 atoms): 280 to 547 s each on 16 vCPUs (AMD EPYC, Intel Xeon).", "r²SCAN optical spectrum in VASP, 4 runs (97 to 102 atoms): 620 to 1,124 s each on 16 vCPUs (AMD EPYC, Intel Xeon)."]}